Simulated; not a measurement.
{"formula": "RuB2", "space_group": "Pmmn", "property": "thermal expansion", "method": {"name": "the quasi-harmonic approximation to first order (Grüneisen's relation), by finite displacements in r²SCAN", "program": "The DFT code for the forces and stresses, with our own scripts for the phonons and their sums", "known_error": "In our test of r²SCAN on 24 metals, mostly elements, the mean coefficient near 300 K was typically 10% from the measured one, and nine in ten were within 27%, while along an axis r²SCAN and PBEsol differed by up to 7 × 10⁻⁶/K in seven metals, and by 17 in a layered one."}, "notes": ["The phonons are frozen waves at 6 special wavevectors, in supercells of up to 24 atoms, with the crystal pulled and pushed by up to 0.8%.", "The modes and the stiffness are kept as at 0 K, so above 300 K a real crystal's coefficient usually rises further than these do.", "The full quasi-harmonic approximation, which lets the crystal soften as it swells and here, as a simplification, takes each frequency as a straight line in the strain, is no surer than the first order.", "In our test, a finer set of wavevectors typically moved the Grüneisen parameter of a group of modes by under 0.1, but by up to 0.4, and its mean frequency by up to 6%.", "The listed modes are at the volume of 0 K, and their Grüneisen parameters are for pressure from all sides. A single mode's is less sure than a group's, above all at a low frequency.", "In a metal the axes are much less sure than their mean.", "Left out are defects, melting and other changes of phase, and any anharmonicity beyond the modes' shift with strain.", "A mean coefficient is over the directions, and at one temperature unless a range is named. The bulk moduli are Reuss's bound. Those at 0 and 300 K are the static lattice's at those temperatures' volumes, so they have only the softening that comes from swelling. The modes are grouped by frequency, and their Grüneisen parameters are weighted by heat capacity. Those, the thermal pressures and any compliances are at the volume of 0 K with zero-point motion, and the mean coefficient is the thermal pressure over three times the modulus there.", "Wavevectors q are in the reciprocal axes of the conventional cell."], "caution": "The crystal's structure or ground state is in some doubt; see the notes after the results.", "structure": {"origin_choice": 2, "cell": {"a": 2.868, "b": 4.642, "c": 4.039}, "sites": [["Ru", "2a", 0.25, 0.25, 0.1534], ["B", "4e", 0.25, 0.0541, 0.6375]], "relaxed_in": "r²SCAN", "starting_structure": "a measured one from the Crystallography Open Database"}, "values": {"mean_linear_expansion_at_300_K_1e-6_per_K": 4.9, "expansion_by_axis_at_300_K_1e-6_per_K": {"a": 7.7, "b": 4.2, "c": 2.9}, "thermal_pressure_by_axis_at_300_K_MPa_per_K": {"a": 4.7, "b": 4.1, "c": 3.7}, "compliances_at_0_K_per_TPa": {"S11": 2.62, "S22": 2.26, "S33": 1.54, "S12": -0.83, "S13": -0.31, "S23": -0.31}, "mean_linear_expansion_by_temperature_1e-6_per_K": {"100 K": 1.3, "200 K": 3.4, "300 K": 4.9, "400 K": 5.9, "500 K": 6.4, "700 K": 7.0, "1000 K": 7.3, "1300 K": 7.5}, "mean_linear_expansion_from_300_to_1000_K_1e-6_per_K": 6.7, "fully_quasi_harmonic_expansion_at_300_K_1e-6_per_K": 5.0, "mean_gruneisen_parameter_at_300_K": 1.39, "mean_frequency_by_third_of_the_modes_cm-1": {"lowest": 206, "middle": 523, "highest": 684}, "gruneisen_parameter_by_third_of_the_modes": {"lowest": 1.4, "middle": 1.3, "highest": 1.5}, "part_of_mean_expansion_by_third_of_the_modes_1e-6_per_K": {"lowest": 2.3, "middle": 1.4, "highest": 1.2}, "thermal_pressure_at_300_K_MPa_per_K": 4.2, "zero_point_swelling_percent_of_volume": 0.78, "volume_at_300_K_Å3_per_atom": 9.05, "density_at_300_K_g_per_cm3": 7.5, "static_bulk_modulus_GPa": 293, "bulk_modulus_at_0_K_GPa": 285, "bulk_modulus_at_300_K_GPa": 282, "heat_capacity_at_constant_pressure_at_300_K_J_per_K_mol_atoms": 16.6, "specific_heat_at_300_K_J_per_g_K": 0.405, "electrons_part_of_heat_capacity_J_per_K_mol_atoms": 0.1, "calculated_wavevectors": [{"at": "q = (0, 1/2, 0)", "percent_of_zone": 12.5, "modes_as_cm-1_and_gruneisen_parameter": [[130, 1.2], [130, 1.2], [155, 1.7], [155, 1.7], [237, 1.23], [237, 1.23], [435, 1.25], [435, 1.25], [482, 1.28], [482, 1.28], [620, 1.74], [620, 1.74], [620, 1.74], [620, 1.74], [679, 1.67], [679, 1.67], [713, 1.22], [713, 1.22]]}, {"at": "q = (0, 1/2, 1/2)", "percent_of_zone": 12.5, "modes_as_cm-1_and_gruneisen_parameter": [[127, 1.0], [127, 1.0], [182, 1.26], [182, 1.26], [254, 1.58], [254, 1.58], [433, 1.31], [433, 1.31], [489, 1.29], [489, 1.29], [602, 1.8], [602, 1.8], [648, 1.63], [648, 1.63], [676, 1.3], [676, 1.3], [734, 1.54], [734, 1.54]]}, {"at": "q = (1/4, 1/2, 0)", "percent_of_zone": 25.0, "modes_as_cm-1_and_gruneisen_parameter": [[156, 1.1], [156, 1.1], [203, 1.89], [203, 1.89], [224, 1.06], [224, 1.06], [447, 1.23], [447, 1.23], [521, 1.25], [521, 1.25], [619, 1.51], [619, 1.51], [645, 1.77], [645, 1.77], [679, 1.53], [679, 1.53], [697, 1.36], [697, 1.36]]}, {"at": "q = (1/4, 1/2, 1/2)", "percent_of_zone": 25.0, "modes_as_cm-1_and_gruneisen_parameter": [[186, 1.57], [186, 1.57], [214, 1.51], [214, 1.51], [263, 1.38], [263, 1.38], [434, 1.2], [434, 1.2], [511, 1.28], [511, 1.28], [614, 1.42], [614, 1.42], [658, 1.65], [658, 1.65], [680, 1.52], [680, 1.52], [738, 1.48], [738, 1.48]]}, {"at": "q = (1/2, 1/2, 0)", "percent_of_zone": 12.5, "modes_as_cm-1_and_gruneisen_parameter": [[148, 1.0], [148, 1.0], [235, 1.08], [235, 1.08], [251, 1.83], [251, 1.83], [451, 1.27], [451, 1.27], [549, 1.2], [549, 1.2], [635, 1.27], [635, 1.27], [660, 1.79], [660, 1.79], [670, 1.49], [670, 1.49], [697, 1.46], [697, 1.46]]}, {"at": "q = (1/2, 1/2, 1/2)", "percent_of_zone": 12.5, "modes_as_cm-1_and_gruneisen_parameter": [[213, 1.51], [213, 1.51], [255, 1.57], [255, 1.57], [277, 1.24], [277, 1.24], [434, 1.19], [434, 1.19], [542, 1.18], [542, 1.18], [606, 1.31], [606, 1.31], [676, 1.69], [676, 1.69], [676, 1.56], [676, 1.56], [747, 1.41], [747, 1.41]]}]}, "measured": ["The measured bulk modulus is 281 GPa, with its pressure derivative fixed at 4, by x-ray diffraction under pressure (quoted by Chung et al., Applied Physics Letters, 2008).", "Measured: density 7.567 g/cm³ (X-ray).", "Measured: volume 8.97 Å³/atom (diffraction)."], "ground_state": {"method": "r²SCAN", "program": "dft", "energy_above_hull_meV_per_atom": 0, "magnetic_order": "none"}, "notes_on_the_results": {"notes": ["The wavevectors were chosen by the learned potentials PET-OMAD and PET-MAD, which give 5.2 and 4.8 × 10⁻⁶/K for the mean coefficient, on structures that the potentials relaxed and DFT didn't. In our tests such a set typically missed a denser one's mean coefficient by 1%, and one time in ten by 4%, and an axis by three times as much.", "No mode at these wavevectors has a negative Grüneisen parameter.", "In DFT the crystal has no imaginary mode at the wavevectors that were calculated for these numbers, near the volume that zero-point motion gives it. The electrons are smeared by 0.25 eV, which can hide an instability that comes from states near the Fermi level. The crystal is stable throughout the zone in the learned potentials PET-OMAD, PET-MAD and PET-OMat, on structures that the potentials relaxed and DFT didn't.", "A separate calculation of its harmonic spectrum, by frozen waves, found no imaginary mode at its own wavevectors.", "The remaining notes are on the crystal's structure and ground state.", "Learned potentials relaxed some other structures of this formula and put them higher, and DFT didn't calculate them, so one may still be lower."]}, "run_times": {"this_property": ["The learned potential PET-OMAD, relaxation, and quasi-harmonic phonons in supercells (6-atom unit cell): 1.7 min on 4 vCPUs (AMD EPYC).", "The learned potential PET-MAD, relaxation, and quasi-harmonic phonons in supercells (6-atom unit cell): 2.8 min on 4 vCPUs (AMD EPYC).", "The learned potential PET-OMat, relaxation, and quasi-harmonic phonons in supercells (6-atom unit cell): 1.8 min on 4 vCPUs (AMD EPYC).", "r²SCAN single point, 58 runs: from 12 s (6 atoms, 1,584 k-points) to 51 s (12 atoms, 240 k-points, 526 eV cutoff) on 4 vCPUs (AMD EPYC), summing to 24 min.", "r²SCAN single point, 72 runs: from 6 s (12 atoms, 256 k-points) to 30 s (24 atoms, 150 k-points) on 16 vCPUs, summing to 17 min.", "Together these used 6.6 vCPU-hours."]}}